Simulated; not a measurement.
{"formula": "FeCr2S4", "space_group": "Fd-3m", "property": "relaxed structure and ground state", "method": {"name": "LDA", "program": "dft", "in_general": "The crystal is relaxed with density functional theory in a plane-wave PAW code, using LDA, the local density approximation, with spin. DFT starts from a learned potential's guess (PET-MAD or PET-OMat) where that lies near the starting structure, and from the starting structure too where the guess goes far. A few collinear magnetic orders are tried wherever a moment survives, and the relaxation keeps the starting symmetry unless such an order lowers it. All this is at 0 K, for perfectly ordered crystals, without zero-point energy, spin–orbit coupling, a Hubbard U or long-range dispersion forces.", "caveats": ["The ground state's runs didn't search the filling of the open d or f shell, so a state of lower energy, perhaps with a gap, may have been missed.", "Its PAW files were made for PBE, and in tests two programs' LDA formation energies typically differed by 0.01 eV per atom, and by 0.02 in oxides."]}, "structure": {"origin_choice": 2, "cell": {"a": 9.509}, "sites": [["Fe", "8a", 0.125, 0.125, 0.125], ["Cr", "16d", 0.5, 0.5, 0.5], ["S", "32e", 0.2557, 0.2557, 0.2557]], "relaxed_in": "LDA", "starting_structure": "a measured one from the Crystallography Open Database", "before_relaxation": {"space_group": "Fd-3m", "origin_choice": 2, "cell": {"a": 9.998}, "sites": [["Fe", "8a", 0.125, 0.125, 0.125], ["Cr", "16d", 0.5, 0.5, 0.5], ["S", "32e", 0.258, 0.258, 0.258]]}}, "values": {"volume_Å3_per_atom": 15.36, "density_g_per_cm3": 4.45, "formation_energy_eV_per_atom": -0.577, "band_gap_eV": 0.0, "magnetic_order": "ferrimagnetic", "net_spin_moment_μB_per_formula_unit": 2.07, "largest_atomic_spin_moment_μB": 2.18}, "measured": ["Measured at an unlisted temperature: a = 9.998 Å (Riedel et al., Journal of Solid State Chemistry, 1981; COD 9012149). The relaxed volume is 14.0% smaller. In the measured cell, the relaxed fractional coordinates put every atom within 0.04 Å of its measured place."], "notes_on_the_results": {"notes": ["Relaxed FeCr₂S₄: space group Fd-3m, 14 atoms in the primitive cell, 15.36 Å³ per atom, 4.45 g/cm³", "Neighbours: Fe has 4 S at 2.15 Å [FeS₄ tetrahedron]. Cr has 6 S at 2.32 Å [CrS₆ octahedron]. S has 1 Fe at 2.15 Å and 3 Cr at 2.32 Å. The shortest Cr–Cr distance is 3.36 Å and Fe–Cr 3.94 Å.", "Formation energy: −0.577 eV per atom, from hcp Fe (space group P6_3/mmc; LDA puts this form 160 meV per atom lower than bcc Fe), bcc Cr (space group Im-3m) and orthorhombic S₈ (space group Fddd).", "Magnetism: ferrimagnetic, with a net moment of 2.07 μB per formula unit (μ₀M = 0.224 T). Spins are parallel out to 3.36 Å, and opposed in all of the Cr–Fe pairs at 3.94 Å and in none of the Fe–Fe pairs at 4.12 Å. The moments within atomic spheres, whose radii are about 0.4 of each atom's shortest bond and so grow with it, are Fe −2.18, Cr 2.14, S −0.06 μB.", "This is the lowest state found from 15 collinear starts. On the structure relaxed from parallel spins, rougher runs with fewer k-points give the states these energies in meV per Fe or Cr atom, by the share of pairs that are opposed: this order (none of Cr–Cr at 3.36 Å, all of Cr–Fe at 3.94 Å and none of Fe–Fe at 4.12 Å), 0; half of Cr–Cr at 3.36 Å, 3/4 of Cr–Fe at 3.94 Å and none of Fe–Fe at 4.12 Å, +40; half of Cr–Cr at 3.36 Å, half of Cr–Fe at 3.94 Å and all of Fe–Fe at 4.12 Å, +60. Some spins of a parallel start turned over by themselves, so there is no relaxed parallel state to compare with. The list leaves out further states, from +61 up.", "Band gap (LDA): none, so it is a metal. The density of states at the Fermi level, averaged over about 0.1 eV, is 0.52 per eV per atom. Its spin polarisation is 66%, in favour of the majority spin."]}, "run_times": {"this_calculation": ["LDA single point, 16 runs (14 atoms): from 6 s (6×6×6 k-mesh, light settings) to 20 s (6×6×6 k-mesh, spin-polarised, light settings) on 4 vCPUs (AMD EPYC), summing to 3.2 min.", "LDA single point, 2 runs (spin-polarised): 12 s (14 atoms, 8×8×8 k-mesh) and 20 s (28 atoms, 108 k-points, light settings) on 16 vCPUs (AMD EPYC).", "LDA relaxation, 2 runs (14 atoms, 6×6×6 k-mesh, spin-polarised, 8 steps): 24 to 70 s each on 16 vCPUs (AMD EPYC).", "LDA relaxation (14 atoms, 6×6×6 k-mesh, 6 steps): 15 s on 4 vCPUs (AMD EPYC).", "LDA relaxation, 2 runs (14 atoms, 6×6×6 k-mesh, spin-polarised): 9 s (2 steps) and 56 s (11 steps) on 16 vCPUs.", "LDA single point with band energies (14 atoms, 432 k-points, bands at 45 k-points, spin-polarised): 6 s on 16 vCPUs (AMD EPYC).", "Together these used 66 vCPU-minutes."]}}